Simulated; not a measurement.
{"series": "On NiF₂(110), one Ni atom takes one Br after another", "what_changes": "their number", "about": "These values are gathered from the members' own records, and the series may have further members that aren't given here. A pair of members is compared in the methods that have both. The methods disagree on it if two put it in opposite orders, each by more than any stated margin, and it's otherwise too close to tell if one is within that margin. Signs are counted likewise. A percentage is null where the mean size is within the margin. Agreement between methods doesn't show that they're right.", "quantities": [{"quantity": "the energy of the whole removal from this site, in eV", "methods_and_checks": ["A model of a step in thermal atomic layer etching. Materials and reagents are varied systematically, so this pair needn't be a known or workable etch. Each value is the energy of its equation's right side less the left, so a large positive one is a very unfavourable step. What isn't in square brackets is a gas. Each gas is the one written molecule, though some would condense or form dimers, as those of Al and Ga do strongly. Plane-wave PAW DFT, with no zero-point terms. Learned potentials proposed the structures, r²SCAN+rVV10 converged them, and any other method is a single point on those. RPBE has no dispersion term, so can put a state that dispersion binds, as it does a large adsorbed molecule, far too high. This sort missed our check against the temperatures at which chlorosilanes and TiCl₄ begin to etch fluoride powders, which tests only an order. Over 17 cases, the energy of an atom's whole removal from one flat face in r²SCAN+rVV10 put 28 of 38 like pairs (74%) in the measured order, where the mark was 75% and chance gives 50%. Those cases rest on seven slabs, and no other ligand or sort of surface was tested. With two or more ligands on the atom, one search alone can miss a far lower form. "], "members": [{"member": "1", "note": "[surface] + HBr → [vacancy] + NiFBr + HF. In r²SCAN+rVV10 the vacancy can heal by 0.9 eV. HSE06-D3(BJ) and rev-vdW-DF2 are less sure here.", "r²SCAN+rVV10": 4.8, "HSE06-D3(BJ)": 4.33, "rev-vdW-DF2": 3.27, "RPBE": 1.93, "ωB97M-V": 4.81}, {"member": "2", "note": "[surface] + 2 HBr → [vacancy] + NiBr₂ + 2 HF. In r²SCAN+rVV10 the vacancy can heal by 0.9 eV. HSE06-D3(BJ) and rev-vdW-DF2 are less sure here.", "r²SCAN+rVV10": 4.04, "HSE06-D3(BJ)": 3.53, "rev-vdW-DF2": 2.52, "RPBE": 1.19, "ωB97M-V": 4.12}], "agreement": {"margin": 0.03, "all methods but RPBE": {"on_each_member's_sign": {"agree": 2, "disagree": 0}, "on_each_pair's_order": {"agree": 1, "disagree": 0}}, "all methods": {"on_each_member's_sign": {"agree": 2, "disagree": 0}, "on_each_pair's_order": {"agree": 1, "disagree": 0}}, "HSE06-D3(BJ) against r²SCAN+rVV10": {"on_each_member's_sign": {"agree": 2, "disagree": 0}, "on_each_pair's_order": {"agree": 1, "disagree": 0}, "mean_difference": -0.49, "mean_absolute_difference_as_percent_of_the_mean_size": 11.1, "mean_absolute_difference_in_changes_between_members_as_percent_of_their_mean_size": 5.3}, "rev-vdW-DF2 against r²SCAN+rVV10": {"on_each_member's_sign": {"agree": 2, "disagree": 0}, "on_each_pair's_order": {"agree": 1, "disagree": 0}, "mean_difference": -1.52, "mean_absolute_difference_as_percent_of_the_mean_size": 34.5, "mean_absolute_difference_in_changes_between_members_as_percent_of_their_mean_size": 1.3}, "ωB97M-V against r²SCAN+rVV10": {"on_each_member's_sign": {"agree": 2, "disagree": 0}, "on_each_pair's_order": {"agree": 1, "disagree": 0}, "mean_difference": 0.045, "mean_absolute_difference_as_percent_of_the_mean_size": 1.0, "mean_absolute_difference_in_changes_between_members_as_percent_of_their_mean_size": 9.2}, "RPBE against r²SCAN+rVV10": {"on_each_member's_sign": {"agree": 2, "disagree": 0}, "on_each_pair's_order": {"agree": 1, "disagree": 0}, "mean_difference": -2.86, "mean_absolute_difference_as_percent_of_the_mean_size": 64.7, "mean_absolute_difference_in_changes_between_members_as_percent_of_their_mean_size": 2.6}}}, {"quantity": "the energy of the whole removal from the bulk crystal, in eV", "methods_and_checks": ["A model of a step in thermal atomic layer etching. Materials and reagents are varied systematically, so this pair needn't be a known or workable etch. Each value is the energy of its equation's right side less the left, so a large positive one is a very unfavourable step. What isn't in square brackets is a gas. Each gas is the one written molecule, though some would condense or form dimers, as those of Al and Ga do strongly. Plane-wave PAW DFT, with no zero-point terms. Learned potentials proposed the structures, r²SCAN+rVV10 converged them, and any other method is a single point on those. RPBE has no dispersion term, so can put a state that dispersion binds, as it does a large adsorbed molecule, far too high. This sort missed our check against the temperatures at which chlorosilanes and TiCl₄ begin to etch fluoride powders, which tests only an order. Over 17 cases, the energy of an atom's whole removal from one flat face in r²SCAN+rVV10 put 28 of 38 like pairs (74%) in the measured order, where the mark was 75% and chance gives 50%. Those cases rest on seven slabs, and no other ligand or sort of surface was tested. With two or more ligands on the atom, one search alone can miss a far lower form. "], "members": [{"member": "1", "note": "[Ni's share of the crystal] + HBr → NiFBr + HF.", "r²SCAN+rVV10": 2.83, "HSE06-D3(BJ)": 2.51, "rev-vdW-DF2": 1.75, "RPBE": 0.84, "ωB97M-V": 2.82}, {"member": "2", "note": "[Ni's share of the crystal] + 2 HBr → NiBr₂ + 2 HF.", "r²SCAN+rVV10": 2.08, "HSE06-D3(BJ)": 1.72, "rev-vdW-DF2": 1.0, "RPBE": 0.1, "ωB97M-V": 2.12}], "agreement": {"margin": 0.03, "all methods but RPBE": {"on_each_member's_sign": {"agree": 2, "disagree": 0}, "on_each_pair's_order": {"agree": 1, "disagree": 0}}, "all methods": {"on_each_member's_sign": {"agree": 2, "disagree": 0}, "on_each_pair's_order": {"agree": 1, "disagree": 0}}, "HSE06-D3(BJ) against r²SCAN+rVV10": {"on_each_member's_sign": {"agree": 2, "disagree": 0}, "on_each_pair's_order": {"agree": 1, "disagree": 0}, "mean_difference": -0.34, "mean_absolute_difference_as_percent_of_the_mean_size": 13.8, "mean_absolute_difference_in_changes_between_members_as_percent_of_their_mean_size": 5.3}, "rev-vdW-DF2 against r²SCAN+rVV10": {"on_each_member's_sign": {"agree": 2, "disagree": 0}, "on_each_pair's_order": {"agree": 1, "disagree": 0}, "mean_difference": -1.08, "mean_absolute_difference_as_percent_of_the_mean_size": 44.0, "mean_absolute_difference_in_changes_between_members_as_percent_of_their_mean_size": 0.0}, "ωB97M-V against r²SCAN+rVV10": {"on_each_member's_sign": {"agree": 2, "disagree": 0}, "on_each_pair's_order": {"agree": 1, "disagree": 0}, "mean_difference": 0.015, "mean_absolute_difference_as_percent_of_the_mean_size": 1.0, "mean_absolute_difference_in_changes_between_members_as_percent_of_their_mean_size": 6.7}, "RPBE against r²SCAN+rVV10": {"on_each_member's_sign": {"agree": 2, "disagree": 0}, "on_each_pair's_order": {"agree": 1, "disagree": 0}, "mean_difference": -1.99, "mean_absolute_difference_as_percent_of_the_mean_size": 80.9, "mean_absolute_difference_in_changes_between_members_as_percent_of_their_mean_size": 1.3}}}]}